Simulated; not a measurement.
{"formula": "Ni2Ga2Al", "space_group": "P-3m1", "property": "electron–phonon coupling and superconductivity", "method": {"name": "Harmonic phonons and their coupling to the electrons by linear response in r²SCAN, without spin–orbit coupling, and then the isotropic Eliashberg equations, with an assumed μ* of 0.13, the conventional value (arXiv:cond-mat/9604124), which we take at the phonons' root mean square energy", "program": "dft", "known_error": "In our tests on 39 superconductors it gave 0.3 to 5.5 times the measured transition temperature, and typically 1.3 times, on 20 its λ was typically 1.5 times the value inferred from experiment, and a few metals that hardly superconduct, or don't, got transitions of up to 12 K."}, "notes": ["The mesh of phonons stands for a supercell 12 Å wide. The electrons' smearing of 0.4 eV, with which the phonons were calculated, can hide a weak charge-density wave. For the sums over the Fermi surface, the phonons and their coupling were interpolated onto a much denser mesh.", "With an eighth of the points on the mesh for the Fermi surface, λ comes out within 1%. The full mesh's density of states is within 3% of the converged one. The phonons' own mesh wasn't refined. At q = (0.5, 0, 0) and q = (0.5, 0, 0.5) in the reciprocal axes of the cell that is given, where a distortion would double the primitive cell, the phonons are merely interpolated, so an instability there could be missed.", "A transition temperature of zero means that none was found down to 0.1 K."], "structure": {"cell": {"a": 4.02, "c": 4.823}, "sites": [["Ni", "2d", "1/3", "2/3", 0.1419], ["Ga", "2d", "1/3", "2/3", 0.643], ["Al", "1a", 0, 0, 0]], "relaxed_in": "r²SCAN", "starting_structure": "a calculated one from the Open Quantum Materials Database"}, "values": {"electron_phonon_coupling_lambda": 0.17, "lambda_by_the_element_that_moves": {"Ni": 0.07, "Ga": 0.07, "Al": 0.03}, "three_lowest_branches_share_of_lambda_percent": 21, "most_strongly_coupled_share_of_the_zone_that_gives_half_of_lambda_percent": 40, "superconducting_temperature_K": 0.0, "superconducting_temperature_at_other_mu_star_K": {"0.10": 0, "0.16": 0}, "superconducting_temperature_anisotropic_K": 0.0, "sommerfeld_coefficient_with_phonon_enhancement_mJ_per_K2_per_mol_of_formula_units": 3.4, "states_of_both_spins_at_fermi_level_per_eV_per_atom": 0.25, "plasma_energy_eV": 5.6, "root_mean_square_fermi_speed_1e6_m_per_s": 0.8, "coupling_weighted_logarithmic_mean_phonon_energy_meV": 21, "coupling_weighted_root_mean_square_phonon_energy_meV": 24, "lambda_times_mean_square_phonon_energy_meV2": 99, "phonon_energy_below_which_half_of_lambda_lies_meV": 22, "highest_phonon_energy_meV": 46}, "ground_state": {"method": "r²SCAN", "program": "dft", "energy_above_hull_meV_per_atom": 0, "magnetic_order": "none"}, "run_times": {"this_property": ["r²SCAN single point, 2 runs (5 atoms): 3 s (144 k-points) and 6 s (1,470 k-points) on 4 vCPUs (AMD EPYC).", "r²SCAN relaxation (5 atoms, 648 k-points, 4 steps): 8 s on 4 vCPUs (AMD EPYC).", "r²SCAN relaxation (5 atoms, 1,470 k-points, 4 steps): 7 s on 16 vCPUs (Intel Xeon).", "r²SCAN DFPT electron–phonon coupling with its ground state, Boltzmann resistivity and Eliashberg equations (5 atoms, 486 k-points, 18-point q-mesh, 9,216-point fine k- and q-mesh): 20 min on 16 vCPUs (Intel Xeon).", "Together these used 5.3 vCPU-hours."]}}